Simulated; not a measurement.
{"formula": "RbGdCdSe3", "space_group": "Cmcm", "property": "refractive index and optical absorption", "method": {"name": "r²SCAN+rVV10 by independent particles, moved to HSE06's gap, without excitons, local fields, phonons or spin–orbit coupling", "program": "dft", "known_error": "We have no test on magnets, and in our tests on 54 other crystals with direct gaps over 1.2 eV, it missed the refractive index measured below the gap by 3% on average."}, "notes": ["In a magnet one shift for all transitions is crude, and those within an ion's own shell, which colour many such crystals, are missing. r²SCAN+rVV10 misplaces the f levels of Gd, so the transitions from or to them are unreliable.", "The onsets share the error of HSE06's gap. In our tests on 150 semiconductors to which it gave 1 to 4 eV, HSE06 missed the measured gap by 0.3 eV on average, and was up to about 1 eV too narrow in ionic ones.", "The remaining notes are on the crystal's structure and ground state.", "The gap in r²SCAN+rVV10 is typically 20 to 30% too narrow, by our tests.", "r²SCAN+rVV10 can choose the wrong magnetic order, or give one to a crystal that really has none."], "values": {"refractive_index_at_long_wavelengths": 2.34, "electronic_permittivity": 5.46, "refractive_index_at_589_nm": 2.49, "refractive_index_at_589_nm_by_polarisation": {"along a": 2.54, "along b": 2.39, "along c": 2.55}, "birefringence_at_long_wavelengths": 0.12, "birefringence_at_589_nm": 0.155, "abbe_number": 10, "onset_of_direct_absorption_at_1_per_μm_eV": 3.07, "onset_above_band_gap_eV": 0.07, "onset_of_direct_absorption_at_10_per_μm_eV": 3.35, "direct_absorption_at_589_nm_per_μm": 0, "efficiency_of_an_ideal_solar_cell_0.5_μm_thick_by_direct_absorption_percent": 3.9}, "structure": {"cell": {"a": 4.268, "b": 15.063, "c": 11.124}, "sites": [["Rb", "4c", 0, 0.2549, 0.25], ["Gd", "4a", 0, 0, 0], ["Cd", "4c", 0, 0.5405, 0.25], ["Se", "4c", 0, 0.9335, 0.25], ["Se", "8f", 0, 0.3726, 0.5489]], "relaxed_in": "r²SCAN+rVV10", "starting_structure": "a calculated one, made by putting other elements into a structure from the Materials Project or the Crystallography Open Database and relaxing it with the learned potential PET-OMat"}, "ground_state": {"method": "r²SCAN+rVV10", "program": "dft", "energy_above_hull_meV_per_atom": 17, "magnetic_order": "antiferromagnetic"}, "notes_on_the_results": {"notes": ["Every transition is moved up by 0.45 eV, which makes the least direct gap 3.00 eV, as in HSE06. That is also its band gap.", "The transition across r²SCAN+rVV10's least direct gap is allowed: its Kane energy 2|p|²/m is 1.56 eV, as a mean over polarisations (4.7 along a, 0.00 along b and 0.00 along c). That is summed over the 3 transitions within about 0.03 eV of the lowest. Another strong transition lies only 0.09 eV higher, and isn't counted.", "Some polarisation reaches 1 per μm at 3.03 eV, and at 3.12 eV all of them do, a spread of 0.10 eV. By axis, it is first reached at 3.03 eV along a, 3.05 eV along b and 3.12 eV along c.", "Up to 10 eV, the mean ε₂, smoothed by 0.1 eV, has peaks of 8.0 at 5.2 eV and 7.3 at 6.0 eV.", "Sunlight (AM1.5G) offers 1.9 mA/cm² above the band gap of 3.00 eV, of which a film 500 nm thick on a mirror, with no reflection at its front, absorbs 1.6. With only the radiative loss of a perfect absorber with that gap, a film's efficiency would be 3.9%."]}, "run_times": {"this_property": ["HSE06 single point with band energies (24 atoms, 12 k-points, bands at 7 k-points, spin-polarised): 1.7 min on 32 vCPUs (Intel Xeon).", "PBEsol+U single point (24 atoms, 4 k-points, spin-polarised): 17 s on 4 vCPUs (Intel Xeon Platinum 8488C).", "HSE06 single point (24 atoms, 12 k-points, spin-polarised): 1.7 min on 32 vCPUs (Intel Xeon).", "r²SCAN+rVV10 single point with independent-particle optics (24 atoms, 72 k-points, 363 bands, k·p interpolation between the k-points, spin-polarised): 10 min on 16 vCPUs (Intel Xeon).", "r²SCAN+rVV10 single point with independent-particle optics (24 atoms, 72 k-points, 1 k-point for the optics, 101 empty bands, spin-polarised): 2.2 min on 16 vCPUs (Intel Xeon).", "Together these used 5.2 vCPU-hours."]}}